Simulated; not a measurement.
{"formula": "MgAgGa", "space_group": "I4mm", "property": "plasma frequency and Fermi velocity", "method": {"name": "r²SCAN", "program": "The DFT code and BoltzTraP2 26.3.1", "known_error": "In our tests on 28 metals, its plasma frequencies missed the measured ones by 13% in the median and were mostly too high, most of all in the magnets Fe and FeSn, at 1.7 and 2.6 times the measured."}, "notes": ["BoltzTraP2 interpolated the bands from 840 irreducible k-points. The sums over the Fermi surface are at 300 K, without spin–orbit coupling. The plasma frequency is Drude's, unscreened. All electrons are taken to have one mean free path λ, which isn't calculated. Correlations that make electrons heavier are left out."], "values": {"plasma_frequency_eV": 7.12, "rms_fermi_velocity_1e5_m_per_s": 11.5, "resistivity_times_mean_free_path_1e-16_ohm_m2": 12.1, "lowest_plasma_frequency_eV": 3.41, "highest_plasma_frequency_eV": 8.38, "resistivity_times_mean_free_path_along_best_axis_1e-16_ohm_m2": 8.99, "resistivity_times_mean_free_path_along_worst_axis_1e-16_ohm_m2": 40.1}, "structure": {"cell": {"a": 3.524, "c": 8.569}, "sites": [["Mg", "2a", 0, 0, 0], ["Ag", "2a", 0, 0, 0.3325], ["Ga", "2a", 0, 0, 0.6708]], "relaxed_in": "r²SCAN", "starting_structure": "a calculated one from the Alexandria database"}, "ground_state": {"method": "r²SCAN", "program": "dft", "energy_above_hull_meV_per_atom": 59, "magnetic_order": "none"}, "notes_on_the_results": {"notes": ["The plasma frequency is 8.38 eV in the ab plane and 3.41 along c, with a root mean square of 7.12. On their own k-mesh, these sums have 0.26 states per eV and atom at the Fermi level.", "The resistivity times λ is 8.99 × 10⁻¹⁶ Ω m² in the ab plane and 40.1 along c, with a harmonic mean of 12.1.", "The remaining notes are on the crystal's structure and ground state.", "The crystal lies 59 meV per atom above another structure of this formula, one built by analogy with a form of MgAuGa, in space group P-62m."]}, "run_times": {"this_property": ["r²SCAN single point with band energies, 5 runs (3 atoms, 864 k-points): from 16 s (bands at 153 k-points) to 22 s (bands at 320 k-points) on 4 vCPUs (Intel Xeon), summing to 96 s.", "BoltzTraP2, band interpolation and Boltzmann transport, 3 runs (3 atoms): from 7 s (4 bands, 338 irreducible k-points) to 15 s (4 bands, 840 irreducible k-points) on 4 vCPUs (AMD EPYC), summing to 30 s.", "Together these used 8.4 vCPU-minutes."]}}